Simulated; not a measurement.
{"formula": "Ni3Pt4In", "space_group": "Pmma", "property": "plasma frequency and Fermi velocity", "method": {"name": "r²SCAN", "program": "The DFT code and BoltzTraP2 26.3.1", "known_error": "In our tests on 28 metals, its plasma frequencies missed the measured ones by 13% in the median and were mostly too high, most of all in the magnets Fe and FeSn, at 1.7 and 2.6 times the measured."}, "notes": ["BoltzTraP2 interpolated the bands from 2760 irreducible k-points. The sums over the Fermi surface are at 300 K, without spin–orbit coupling. The plasma frequency is Drude's, unscreened. All electrons are taken to have one mean free path λ, which isn't calculated. Correlations that make electrons heavier are left out.", "These are the figures of the magnetic order that is given, and can change much with that order.", "The remaining notes are on the crystal's structure and ground state.", "r²SCAN can give a metal moments that are too large, or that the real one lacks, and can choose the wrong order."], "structure": {"cell": {"a": 8.843, "b": 5.605, "c": 4.614}, "sites": [["Ni", "2a", 0, 0, 0], ["Ni", "2e", 0.25, 0, 0.3648], ["Ni", "2f", 0.25, 0.5, 0.3913], ["Pt", "4h", 0, 0.2426, 0.5], ["Pt", "4k", 0.25, 0.2369, 0.8693], ["In", "2b", 0, 0.5, 0]], "relaxed_in": "r²SCAN", "starting_structure": "a calculated one from the Alexandria database"}, "values": {"plasma_frequency_eV": 4.31, "rms_fermi_velocity_1e5_m_per_s": 4.01, "resistivity_times_mean_free_path_1e-16_ohm_m2": 14.2, "lowest_plasma_frequency_eV": 4.19, "highest_plasma_frequency_eV": 4.51, "resistivity_times_mean_free_path_along_best_axis_1e-16_ohm_m2": 12.9, "resistivity_times_mean_free_path_along_worst_axis_1e-16_ohm_m2": 16.6, "spin_polarisation_of_current_percent": 70}, "ground_state": {"method": "r²SCAN", "program": "dft", "energy_above_hull_meV_per_atom": 75, "magnetic_order": "ferromagnetic"}, "notes_on_the_results": {"notes": ["The plasma frequency is 4.51 eV along a, 4.22 along c and 4.19 along b, with a root mean square of 4.31.", "The resistivity times λ is 12.9 × 10⁻¹⁶ Ω m² along a, 13.7 along b and 16.6 along c, with a harmonic mean of 14.2.", "The mean plasma frequency is 3.97 eV for the majority spin and 1.68 eV for the minority spin, which add in squares. In these sums the two spins have 0.15 and 0.48 states per eV and atom, with root-mean-square velocities of 7.47 and 1.80 × 10⁵ m/s. With one relaxation time, the current's spin polarisation is 70%, in favour of the majority spin."]}, "run_times": {"this_property": ["r²SCAN single point with band energies, 26 runs (16 atoms, 384 k-points, spin-polarised): from 55 s (bands at 69 k-points) to 2.4 min (bands at 276 k-points) on 16 vCPUs, summing to 45 min.", "BoltzTraP2, band interpolation and Boltzmann transport, 5 runs (16 atoms): from 12 s (24 bands, 168 irreducible k-points) to 65 s (26 bands, 2,760 irreducible k-points) on 4 vCPUs (AMD EPYC), summing to 2.3 min.", "Together these used 12 vCPU-hours."]}}